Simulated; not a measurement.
{"series": "Core levels after adsorption of benzotriazole on the bare (100) faces of cubic nitrides and carbides", "what_changes": "the compound", "about": "These values are gathered from the members' own records, and the series may have further members that aren't given here. A pair of members is compared in the methods that have both. The methods disagree on it if two put it in opposite orders, each by more than any stated margin, and it's otherwise too close to tell if one is within that margin. Signs are counted likewise. A percentage is null where the mean size is within the margin. Agreement between methods doesn't show that they're right.", "quantities": [{"quantity": "N 1s binding energy from the Fermi level, in eV", "methods_and_checks": ["Plane-wave PAW DFT in VASP 6.6.1, as the difference of total energies with and without a core hole, corrected on a surface for the hole's periodic images. Each functional takes the same structure, which r²SCAN+rVV10 in our DFT code relaxed, mostly from a learned potential's proposal. Each element's binding energies are tied to one measured line, so the functionals' agreement on their size shows little, and it's their changes between members that test them. The runs have a frozen core, and on our test molecules r²SCAN's 2p shifts of Al, Si, P and S were on average 6 to 7% larger than all-electron PySCF's, by up to 0.6 eV, and some metals' were off by as large a share or more. A small shift whose initial- and final-state parts nearly cancel can be off by a larger one. A member with unlike atoms of an element gives the sort that its note names. Unless the quantity names an element, that atom can be of another element from one member to the next, as the one that binds comes first. Outside metals each face has its own zero, its vacuum level, so a change of binding energy between faces includes that of their potentials, and spectra wouldn't show it as it stands. Members can differ in their site and coverage, and their own records have the known errors."], "members": [{"member": "bare TiN(100)", "note": "1s of N in benzotriazole, bonded to 2 N, and to Ti of the surface; its sort is unchecked against measurements", "r²SCAN": 399.67, "RPBE": 399.65, "PBEsol": 399.89}, {"member": "bare cubic TaN(100), distorted", "note": "1s of N in benzotriazole, bonded to 2 N, and to Ta of the surface; its own record has a doubt; its sort is unchecked against measurements. Here the slab is probably too thin or too distorted, so Ta's lines may be off by 0.8 eV, which can be most of a shift, and others are less sure.", "r²SCAN": 399.18, "RPBE": 399.16, "PBEsol": 399.31}], "agreement": {"margin": 0.1, "all methods": {"on_each_member's_sign": {"agree": 2, "disagree": 0}, "on_each_pair's_order": {"agree": 1, "disagree": 0}}, "RPBE against r²SCAN": {"on_each_member's_sign": {"agree": 2, "disagree": 0}, "on_each_pair's_order": {"agree": 1, "disagree": 0}, "mean_difference": -0.02, "mean_absolute_difference_as_percent_of_the_mean_size": 0.0, "mean_absolute_difference_in_changes_between_members_as_percent_of_their_mean_size": 0.0}, "PBEsol against r²SCAN": {"on_each_member's_sign": {"agree": 2, "disagree": 0}, "on_each_pair's_order": {"agree": 1, "disagree": 0}, "mean_difference": 0.175, "mean_absolute_difference_as_percent_of_the_mean_size": 0.0, "mean_absolute_difference_in_changes_between_members_as_percent_of_their_mean_size": 18.4}}}, {"quantity": "shift from free benzotriazole's N bonded to 2 N, in eV", "methods_and_checks": ["Plane-wave PAW DFT in VASP 6.6.1, as the difference of total energies with and without a core hole, corrected on a surface for the hole's periodic images. Each functional takes the same structure, which r²SCAN+rVV10 in our DFT code relaxed, mostly from a learned potential's proposal. Each element's binding energies are tied to one measured line, so the functionals' agreement on their size shows little, and it's their changes between members that test them. The runs have a frozen core, and on our test molecules r²SCAN's 2p shifts of Al, Si, P and S were on average 6 to 7% larger than all-electron PySCF's, by up to 0.6 eV, and some metals' were off by as large a share or more. A small shift whose initial- and final-state parts nearly cancel can be off by a larger one. A member with unlike atoms of an element gives the sort that its note names. Unless the quantity names an element, that atom can be of another element from one member to the next, as the one that binds comes first. Outside metals each face has its own zero, its vacuum level, so a change of binding energy between faces includes that of their potentials, and spectra wouldn't show it as it stands. Members can differ in their site and coverage, and their own records have the known errors."], "members": [{"member": "bare TiN(100)", "note": "1s of N in benzotriazole, bonded to 2 N, and to Ti of the surface; counted from free benzotriazole's N bonded to 2 N; its sort is unchecked against measurements", "r²SCAN": -3.78, "RPBE": -3.72, "PBEsol": -3.43}, {"member": "bare cubic TaN(100), distorted", "note": "1s of N in benzotriazole, bonded to 2 N, and to Ta of the surface; counted from free benzotriazole's N bonded to 2 N; its own record has a doubt; its sort is unchecked against measurements. Here the slab is probably too thin or too distorted, so Ta's lines may be off by 0.8 eV, which can be most of a shift, and others are less sure.", "r²SCAN": -3.7, "RPBE": -3.66, "PBEsol": -3.42}], "agreement": {"margin": 0.1, "all methods": {"on_each_member's_sign": {"agree": 2, "disagree": 0}, "on_each_pair's_order": {"agree": 0, "disagree": 0, "too_close_to_tell": 1}}, "RPBE against r²SCAN": {"on_each_member's_sign": {"agree": 2, "disagree": 0}, "on_each_pair's_order": {"agree": 0, "disagree": 0, "too_close_to_tell": 1}, "mean_difference": 0.05, "mean_absolute_difference_as_percent_of_the_mean_size": 1.3, "mean_absolute_difference_in_changes_between_members_as_percent_of_their_mean_size": null}, "PBEsol against r²SCAN": {"on_each_member's_sign": {"agree": 2, "disagree": 0}, "on_each_pair's_order": {"agree": 0, "disagree": 0, "too_close_to_tell": 1}, "mean_difference": 0.315, "mean_absolute_difference_as_percent_of_the_mean_size": 8.4, "mean_absolute_difference_in_changes_between_members_as_percent_of_their_mean_size": null}}}, {"quantity": "C 1s binding energy from the Fermi level, in eV", "methods_and_checks": ["Plane-wave PAW DFT in VASP 6.6.1, as the difference of total energies with and without a core hole, corrected on a surface for the hole's periodic images. Each functional takes the same structure, which r²SCAN+rVV10 in our DFT code relaxed, mostly from a learned potential's proposal. Each element's binding energies are tied to one measured line, so the functionals' agreement on their size shows little, and it's their changes between members that test them. The runs have a frozen core, and on our test molecules r²SCAN's 2p shifts of Al, Si, P and S were on average 6 to 7% larger than all-electron PySCF's, by up to 0.6 eV, and some metals' were off by as large a share or more. A small shift whose initial- and final-state parts nearly cancel can be off by a larger one. A member with unlike atoms of an element gives the sort that its note names. Unless the quantity names an element, that atom can be of another element from one member to the next, as the one that binds comes first. Outside metals each face has its own zero, its vacuum level, so a change of binding energy between faces includes that of their potentials, and spectra wouldn't show it as it stands. Members can differ in their site and coverage, and their own records have the known errors."], "members": [{"member": "bare TiN(100)", "note": "1s of C in benzotriazole, bonded to N and 2 C; the mean of 1 at 286.06 and 1 at 286.50 in r²SCAN; its own record has a doubt; its sort is unchecked against measurements. With a hole in every cell the work function is under 2 eV, so the species probably draws too many electrons.", "r²SCAN": 286.28, "RPBE": 286.16, "PBEsol": 286.3}, {"member": "bare cubic TaN(100), distorted", "note": "1s of C in benzotriazole, bonded to N and 2 C; its own record has a doubt; its sort is unchecked against measurements. Here the slab is probably too thin or too distorted, so Ta's lines may be off by 0.8 eV, which can be most of a shift, and others are less sure.", "r²SCAN": 285.85, "RPBE": 285.73, "PBEsol": 285.82}], "agreement": {"margin": 0.1, "all methods": {"on_each_member's_sign": {"agree": 2, "disagree": 0}, "on_each_pair's_order": {"agree": 1, "disagree": 0}}, "RPBE against r²SCAN": {"on_each_member's_sign": {"agree": 2, "disagree": 0}, "on_each_pair's_order": {"agree": 1, "disagree": 0}, "mean_difference": -0.12, "mean_absolute_difference_as_percent_of_the_mean_size": 0.0, "mean_absolute_difference_in_changes_between_members_as_percent_of_their_mean_size": 0.0}, "PBEsol against r²SCAN": {"on_each_member's_sign": {"agree": 2, "disagree": 0}, "on_each_pair's_order": {"agree": 1, "disagree": 0}, "mean_difference": -0.005, "mean_absolute_difference_as_percent_of_the_mean_size": 0.0, "mean_absolute_difference_in_changes_between_members_as_percent_of_their_mean_size": 11.6}}}, {"quantity": "shift from free benzotriazole's C bonded to N and 2 C, in eV", "methods_and_checks": ["Plane-wave PAW DFT in VASP 6.6.1, as the difference of total energies with and without a core hole, corrected on a surface for the hole's periodic images. Each functional takes the same structure, which r²SCAN+rVV10 in our DFT code relaxed, mostly from a learned potential's proposal. Each element's binding energies are tied to one measured line, so the functionals' agreement on their size shows little, and it's their changes between members that test them. The runs have a frozen core, and on our test molecules r²SCAN's 2p shifts of Al, Si, P and S were on average 6 to 7% larger than all-electron PySCF's, by up to 0.6 eV, and some metals' were off by as large a share or more. A small shift whose initial- and final-state parts nearly cancel can be off by a larger one. A member with unlike atoms of an element gives the sort that its note names. Unless the quantity names an element, that atom can be of another element from one member to the next, as the one that binds comes first. Outside metals each face has its own zero, its vacuum level, so a change of binding energy between faces includes that of their potentials, and spectra wouldn't show it as it stands. Members can differ in their site and coverage, and their own records have the known errors."], "members": [{"member": "bare TiN(100)", "note": "1s of C in benzotriazole, bonded to N and 2 C; the mean of 1 at -2.41 and 1 at -2.58 in r²SCAN; counted from free benzotriazole's C bonded to N and 2 C (the one at 291.17 eV in r²SCAN, 1.38, 1.40 and 1.41 Å from its heavy neighbours) and free benzotriazole's C bonded to N and 2 C (the one at 291.79 eV in r²SCAN, 1.36, 1.39 and 1.41 Å from its heavy neighbours); its own record has a doubt; its sort is unchecked against measurements. With a hole in every cell the work function is under 2 eV, so the species probably draws too many electrons.", "r²SCAN": -2.5, "RPBE": -2.55, "PBEsol": -2.37}, {"member": "bare cubic TaN(100), distorted", "note": "1s of C in benzotriazole, bonded to N and 2 C; counted from free benzotriazole's C bonded to N and 2 C (the one at 291.17 eV in r²SCAN, 1.38, 1.40 and 1.41 Å from its heavy neighbours); its own record has a doubt; its sort is unchecked against measurements. Here the slab is probably too thin or too distorted, so Ta's lines may be off by 0.8 eV, which can be most of a shift, and others are less sure. Of its like atoms that share a line, only the one with the hole gives the shift. They differ in the gas, so a step to another member can include a change of atom.", "r²SCAN": -2.04, "RPBE": -2.13, "PBEsol": -1.97}], "agreement": {"margin": 0.1, "all methods": {"on_each_member's_sign": {"agree": 2, "disagree": 0}, "on_each_pair's_order": {"agree": 1, "disagree": 0}}, "RPBE against r²SCAN": {"on_each_member's_sign": {"agree": 2, "disagree": 0}, "on_each_pair's_order": {"agree": 1, "disagree": 0}, "mean_difference": -0.07, "mean_absolute_difference_as_percent_of_the_mean_size": 3.1, "mean_absolute_difference_in_changes_between_members_as_percent_of_their_mean_size": 8.7}, "PBEsol against r²SCAN": {"on_each_member's_sign": {"agree": 2, "disagree": 0}, "on_each_pair's_order": {"agree": 1, "disagree": 0}, "mean_difference": 0.1, "mean_absolute_difference_as_percent_of_the_mean_size": 4.4, "mean_absolute_difference_in_changes_between_members_as_percent_of_their_mean_size": 13.0}}}, {"quantity": "shift from free benzotriazole's N bonded to N and C, in eV", "methods_and_checks": ["Plane-wave PAW DFT in VASP 6.6.1, as the difference of total energies with and without a core hole, corrected on a surface for the hole's periodic images. Each functional takes the same structure, which r²SCAN+rVV10 in our DFT code relaxed, mostly from a learned potential's proposal. Each element's binding energies are tied to one measured line, so the functionals' agreement on their size shows little, and it's their changes between members that test them. The runs have a frozen core, and on our test molecules r²SCAN's 2p shifts of Al, Si, P and S were on average 6 to 7% larger than all-electron PySCF's, by up to 0.6 eV, and some metals' were off by as large a share or more. A small shift whose initial- and final-state parts nearly cancel can be off by a larger one. A member with unlike atoms of an element gives the sort that its note names. Unless the quantity names an element, that atom can be of another element from one member to the next, as the one that binds comes first. Outside metals each face has its own zero, its vacuum level, so a change of binding energy between faces includes that of their potentials, and spectra wouldn't show it as it stands. Members can differ in their site and coverage, and their own records have the known errors."], "members": [{"member": "bare TiN(100)", "note": "1s of N in benzotriazole, bonded to N and C, and to Ti of the surface; counted from free benzotriazole's N bonded to N and C; its sort is unchecked against measurements", "r²SCAN": -3.2, "RPBE": -3.17, "PBEsol": -2.91}, {"member": "bare cubic TaN(100), distorted", "note": "1s of N in benzotriazole, bonded to C and N, and to Ta of the surface; counted from free benzotriazole's N bonded to N and C; its own record has a doubt; its sort is unchecked against measurements. Here the slab is probably too thin or too distorted, so Ta's lines may be off by 0.8 eV, which can be most of a shift, and others are less sure.", "r²SCAN": -3.11, "RPBE": -3.06, "PBEsol": -2.83}], "agreement": {"margin": 0.1, "all methods": {"on_each_member's_sign": {"agree": 2, "disagree": 0}, "on_each_pair's_order": {"agree": 0, "disagree": 0, "too_close_to_tell": 1}}, "RPBE against r²SCAN": {"on_each_member's_sign": {"agree": 2, "disagree": 0}, "on_each_pair's_order": {"agree": 0, "disagree": 0, "too_close_to_tell": 1}, "mean_difference": 0.04, "mean_absolute_difference_as_percent_of_the_mean_size": 1.3, "mean_absolute_difference_in_changes_between_members_as_percent_of_their_mean_size": null}, "PBEsol against r²SCAN": {"on_each_member's_sign": {"agree": 2, "disagree": 0}, "on_each_pair's_order": {"agree": 0, "disagree": 0, "too_close_to_tell": 1}, "mean_difference": 0.285, "mean_absolute_difference_as_percent_of_the_mean_size": 9.0, "mean_absolute_difference_in_changes_between_members_as_percent_of_their_mean_size": null}}}, {"quantity": "shift from free benzotriazole's N bonded to H, C and N, in eV", "methods_and_checks": ["Plane-wave PAW DFT in VASP 6.6.1, as the difference of total energies with and without a core hole, corrected on a surface for the hole's periodic images. Each functional takes the same structure, which r²SCAN+rVV10 in our DFT code relaxed, mostly from a learned potential's proposal. Each element's binding energies are tied to one measured line, so the functionals' agreement on their size shows little, and it's their changes between members that test them. The runs have a frozen core, and on our test molecules r²SCAN's 2p shifts of Al, Si, P and S were on average 6 to 7% larger than all-electron PySCF's, by up to 0.6 eV, and some metals' were off by as large a share or more. A small shift whose initial- and final-state parts nearly cancel can be off by a larger one. A member with unlike atoms of an element gives the sort that its note names. Unless the quantity names an element, that atom can be of another element from one member to the next, as the one that binds comes first. Outside metals each face has its own zero, its vacuum level, so a change of binding energy between faces includes that of their potentials, and spectra wouldn't show it as it stands. Members can differ in their site and coverage, and their own records have the known errors."], "members": [{"member": "bare TiN(100)", "note": "1s of N in benzotriazole, bonded to H, C and N; counted from free benzotriazole's N bonded to H, C and N; its sort is unchecked against measurements", "r²SCAN": -3.03, "RPBE": -3.02, "PBEsol": -2.82}, {"member": "bare cubic TaN(100), distorted", "note": "1s of N in benzotriazole, bonded to H, C and N, and to Ta of the surface; counted from free benzotriazole's N bonded to H, C and N; its own record has a doubt; its sort is unchecked against measurements. Here the slab is probably too thin or too distorted, so Ta's lines may be off by 0.8 eV, which can be most of a shift, and others are less sure.", "r²SCAN": -2.88, "RPBE": -2.89, "PBEsol": -2.69}], "agreement": {"margin": 0.1, "all methods": {"on_each_member's_sign": {"agree": 2, "disagree": 0}, "on_each_pair's_order": {"agree": 1, "disagree": 0}}, "RPBE against r²SCAN": {"on_each_member's_sign": {"agree": 2, "disagree": 0}, "on_each_pair's_order": {"agree": 1, "disagree": 0}, "mean_difference": 0.0, "mean_absolute_difference_as_percent_of_the_mean_size": 0.3, "mean_absolute_difference_in_changes_between_members_as_percent_of_their_mean_size": 13.3}, "PBEsol against r²SCAN": {"on_each_member's_sign": {"agree": 2, "disagree": 0}, "on_each_pair's_order": {"agree": 1, "disagree": 0}, "mean_difference": 0.2, "mean_absolute_difference_as_percent_of_the_mean_size": 6.8, "mean_absolute_difference_in_changes_between_members_as_percent_of_their_mean_size": 13.3}}}, {"quantity": "shift from free benzotriazole's C bonded to H and 2 C, in eV", "methods_and_checks": ["Plane-wave PAW DFT in VASP 6.6.1, as the difference of total energies with and without a core hole, corrected on a surface for the hole's periodic images. Each functional takes the same structure, which r²SCAN+rVV10 in our DFT code relaxed, mostly from a learned potential's proposal. Each element's binding energies are tied to one measured line, so the functionals' agreement on their size shows little, and it's their changes between members that test them. The runs have a frozen core, and on our test molecules r²SCAN's 2p shifts of Al, Si, P and S were on average 6 to 7% larger than all-electron PySCF's, by up to 0.6 eV, and some metals' were off by as large a share or more. A small shift whose initial- and final-state parts nearly cancel can be off by a larger one. A member with unlike atoms of an element gives the sort that its note names. Unless the quantity names an element, that atom can be of another element from one member to the next, as the one that binds comes first. Outside metals each face has its own zero, its vacuum level, so a change of binding energy between faces includes that of their potentials, and spectra wouldn't show it as it stands. Members can differ in their site and coverage, and their own records have the known errors."], "members": [{"member": "bare TiN(100)", "note": "1s of C in benzotriazole, bonded to H and 2 C; counted from free benzotriazole's C bonded to H and 2 C (the mean of 4 such atoms, at 290.61 eV in r²SCAN, which lie from 290.48 to 290.77); its sort is unchecked against measurements", "r²SCAN": -3.36, "RPBE": -3.38, "PBEsol": -3.19}, {"member": "bare cubic TaN(100), distorted", "note": "1s of C in benzotriazole, bonded to H and 2 C; counted from free benzotriazole's C bonded to H and 2 C (the one at 290.48 eV in r²SCAN, 1.38 and 1.41 Å from its heavy neighbours); its own record has a doubt; its sort is unchecked against measurements. Here the slab is probably too thin or too distorted, so Ta's lines may be off by 0.8 eV, which can be most of a shift, and others are less sure. Of its like atoms that share a line, only the one with the hole gives the shift. They differ in the gas, so a step to another member can include a change of atom.", "r²SCAN": -2.26, "RPBE": -2.34, "PBEsol": -2.2}], "agreement": {"margin": 0.1, "all methods": {"on_each_member's_sign": {"agree": 2, "disagree": 0}, "on_each_pair's_order": {"agree": 1, "disagree": 0}}, "RPBE against r²SCAN": {"on_each_member's_sign": {"agree": 2, "disagree": 0}, "on_each_pair's_order": {"agree": 1, "disagree": 0}, "mean_difference": -0.05, "mean_absolute_difference_as_percent_of_the_mean_size": 1.8, "mean_absolute_difference_in_changes_between_members_as_percent_of_their_mean_size": 5.5}, "PBEsol against r²SCAN": {"on_each_member's_sign": {"agree": 2, "disagree": 0}, "on_each_pair's_order": {"agree": 1, "disagree": 0}, "mean_difference": 0.115, "mean_absolute_difference_as_percent_of_the_mean_size": 4.1, "mean_absolute_difference_in_changes_between_members_as_percent_of_their_mean_size": 10.0}}}, {"quantity": "shift from the substrate's own line, of a surface atom that the species has changed, in eV", "methods_and_checks": ["Plane-wave PAW DFT in VASP 6.6.1, as the difference of total energies with and without a core hole, corrected on a surface for the hole's periodic images. Each functional takes the same structure, which r²SCAN+rVV10 in our DFT code relaxed, mostly from a learned potential's proposal. Each element's binding energies are tied to one measured line, so the functionals' agreement on their size shows little, and it's their changes between members that test them. The runs have a frozen core, and on our test molecules r²SCAN's 2p shifts of Al, Si, P and S were on average 6 to 7% larger than all-electron PySCF's, by up to 0.6 eV, and some metals' were off by as large a share or more. A small shift whose initial- and final-state parts nearly cancel can be off by a larger one. A member with unlike atoms of an element gives the sort that its note names. Unless the quantity names an element, that atom can be of another element from one member to the next, as the one that binds comes first. Outside metals each face has its own zero, its vacuum level, so a change of binding energy between faces includes that of their potentials, and spectra wouldn't show it as it stands. Members can differ in their site and coverage, and their own records have the known errors."], "members": [{"member": "bare TiN(100)", "note": "2p3/2 of surface Ti bonded to 5 N, and to N of the species; its sort is unchecked against measurements", "r²SCAN": 0.12, "RPBE": 0.09, "PBEsol": 0.08}, {"member": "bare cubic TaN(100), distorted", "note": "4f7/2 of surface Ta bonded to 5 N, and to N of the species; its own record has a doubt; its sort is unchecked against measurements. Here the slab is probably too thin or too distorted, so Ta's lines may be off by 0.8 eV, which can be most of a shift, and others are less sure.", "r²SCAN": -0.09, "RPBE": -0.14, "PBEsol": -0.16}], "agreement": {"margin": 0.1, "all methods": {"on_each_member's_sign": {"agree": 0, "disagree": 0, "too_close_to_tell": 2}, "on_each_pair's_order": {"agree": 1, "disagree": 0}}, "RPBE against r²SCAN": {"on_each_member's_sign": {"agree": 0, "disagree": 0, "too_close_to_tell": 2}, "on_each_pair's_order": {"agree": 1, "disagree": 0}, "mean_difference": -0.04, "mean_absolute_difference_as_percent_of_the_mean_size": 38.1, "mean_absolute_difference_in_changes_between_members_as_percent_of_their_mean_size": 9.5}, "PBEsol against r²SCAN": {"on_each_member's_sign": {"agree": 0, "disagree": 0, "too_close_to_tell": 2}, "on_each_pair's_order": {"agree": 1, "disagree": 0}, "mean_difference": -0.055, "mean_absolute_difference_as_percent_of_the_mean_size": 52.4, "mean_absolute_difference_in_changes_between_members_as_percent_of_their_mean_size": 14.3}}}]}